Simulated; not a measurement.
{"material": "amorphous Cu₆₆Ni₁₉P₁₅", "nominal_atomic_percent": {"Cu": 66.0, "Ni": 19.0, "P": 15.0}, "how_its_cells_were_made": "The learned potential PET-MAD-S 1.6 cooled 6 melts of about 100 atoms (starting temperature 1400 to 1600 K) at 15 to 51 K/ps, with its pressure corrected to DFT's, to 45% of their starting temperature, and then to 300 K in a few ps. VASP, in r²SCAN at one k-point, without spin, then relaxed each glass's atoms and volume at 0 K. So fast a quench leaves more disorder than a real glass has, and the composition may really crystallise or unmix.", "cell": "Number 3 of 6. One cell's values scatter about the glass's.", "atoms_in_the_cell": {"Cu": 65, "Ni": 19, "P": 15}, "structure": {"method": "A learned potential's quench, relaxed in r²SCAN by VASP.", "cubic_cell_side_angstrom": 10.501, "positions_angstrom": {"Cu": [[4.62, 2.56, 1.41], [1.56, 7.63, 9.35], [9.51, 6.67, 5.9], [4.04, 10.5, 5.73], [2.66, 3.27, 7.93], [8.45, 0.92, 0.71], [0.12, 8.86, 6.34], [9.33, 9.42, 2.29], [2.08, 9.08, 4.82], [8.63, 3.29, 9.84], [8.46, 9.63, 7.37], [10.34, 0.81, 6.65], [1.7, 1.35, 9.45], [4.41, 9.49, 3.6], [7.3, 9.16, 0.73], [0.58, 9.76, 8.56], [7.68, 2.93, 4.5], [5.25, 3.36, 4.11], [3.76, 1.49, 3.49], [6.33, 4.39, 0.11], [2.96, 7.56, 2.95], [8.52, 8.79, 4.98], [10.31, 5.27, 10.17], [1.89, 3.67, 10.27], [2.84, 4.86, 5.91], [6.96, 5.17, 3.58], [1.76, 10.03, 2.6], [0.11, 1.35, 2.5], [7.42, 6.73, 7.48], [3.0, 4.22, 2.03], [7.01, 4.1, 8.11], [8.48, 7.15, 3.03], [6.02, 0.92, 4.29], [7.98, 5.78, 9.71], [9.76, 7.44, 8.4], [7.07, 1.63, 8.51], [10.24, 10.29, 4.34], [9.31, 5.04, 7.88], [8.16, 0.7, 5.52], [7.89, 4.81, 5.9], [9.44, 1.04, 8.93], [0.24, 3.08, 8.31], [1.79, 0.92, 4.67], [5.52, 7.31, 3.46], [9.63, 4.96, 3.99], [6.45, 9.74, 8.87], [6.02, 8.84, 5.63], [9.11, 7.44, 0.56], [0.86, 8.16, 1.37], [6.77, 6.64, 1.41], [1.52, 5.65, 3.72], [2.25, 1.83, 1.45], [3.84, 7.54, 5.37], [8.74, 2.74, 6.91], [0.19, 10.38, 0.46], [1.92, 3.26, 3.93], [1.19, 5.49, 8.14], [1.43, 6.86, 5.94], [0.22, 7.82, 3.85], [6.29, 7.46, 9.74], [3.98, 5.45, 3.93], [3.24, 6.61, 7.61], [4.49, 3.2, 9.5], [2.47, 8.84, 7.22], [6.95, 9.28, 3.16]], "Ni": [[6.95, 3.06, 2.12], [0.47, 3.87, 1.87], [8.25, 0.99, 3.11], [6.11, 0.58, 1.81], [6.25, 2.5, 6.27], [2.56, 9.84, 0.14], [5.47, 5.74, 6.03], [5.2, 5.56, 8.61], [3.61, 2.5, 5.74], [1.91, 5.97, 0.81], [4.62, 1.42, 7.77], [0.32, 4.48, 6.04], [2.2, 0.83, 7.13], [4.16, 8.46, 9.25], [10.07, 2.4, 4.69], [8.64, 4.92, 1.57], [4.5, 6.18, 0.56], [4.83, 0.65, 10.16], [4.95, 8.71, 1.29]], "P": [[7.24, 6.91, 5.03], [6.52, 2.04, 0.14], [3.07, 7.8, 0.65], [5.27, 7.6, 7.54], [10.48, 6.11, 1.99], [0.09, 2.31, 0.28], [3.95, 0.19, 1.65], [5.26, 4.74, 2.13], [9.07, 3.05, 2.76], [1.32, 2.62, 6.11], [6.24, 0.34, 6.73], [3.19, 5.26, 9.5], [8.87, 9.27, 9.58], [4.81, 3.88, 7.07], [3.37, 10.39, 8.67]]}}, "density": {"method": "The volume that VASP's r²SCAN gave after the learned potential's quench.", "known_error": "Against 31 measured amorphous metals it was 3% high on average, and its root-mean-square error in a change was 9%.", "g_per_cm3": 8.19}, "resistivity": {"method": "Calculated by the Kubo–Greenwood formula, in r²SCAN without spin, by our plane-wave PAW DFT code, at 500 eV on a shifted 3×3×3 mesh. The formula's delta function is broadened to a half-width of 0.1 eV at 1/e of its height. The conductivity is averaged over the axes. The structure is VASP's relaxed one, with no thermal motion, so the temperature enters only by the Fermi function. Spin–orbit coupling, localisation beyond the cell, and a real sample's impurities, voids and surfaces are left out.", "known_error": "It narrowly missed our bar on 93 measured amorphous metals with under 40% of Mn, Fe and Co. It was about 10% low on average, and the root-mean-square error of the logarithm was 26% (32% among films), against 53% for one constant. By a split made afterwards, the 71 that are based on transition metals give 21% against 28%, with 83% of clearly different pairs in the right order, where our bar is 85%. All ten that measure over 300 µΩ cm came out at 0.4 to 0.7 of that. Only one of the 93 held nitrogen, and none was a boride or phosphide of an early transition metal.", "cautions": ["Some of these results are doubtful; see the notes after them."], "at_300_k_microohm_cm": 116.0, "at_other_broadenings_microohm_cm": {"0.05 eV": 126.0, "0.2 eV": 119.0, "0.4 eV": 130.0}, "notes_on_the_results": {"cautions": ["In this cell, the program found no broadening at which the conductivity is level at 300 K.", "Among the checked alloys that were calculated at 100 to 200 µΩ cm, one constant did as well as this method (22%), so a small difference from another such alloy may not be real."]}}, "density_of_states": {"method": "Our sums over the same levels, in r²SCAN without spin, by our plane-wave PAW DFT code, each broadened by exp(−x²/s²) with s = 0.15 eV, and counting both spins.", "known_error": "It wasn't checked against measurements. A measured Sommerfeld coefficient is larger than the bare one, by the electrons' coupling to vibrations and spins.", "at_the_fermi_level_per_ev_and_atom": 0.36}, "run_times": ["r²SCAN ground state and Kubo–Greenwood sums in our DFT code (99 atoms): 191 s on 16 vCPUs (AMD EPYC)."]}